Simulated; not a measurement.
{"formula": "MnAlCrO4", "space_group": "Imma", "property": "phonon spectrum", "method": {"name": "harmonic phonons by finite displacements in r²SCAN+U", "program": "The DFT code for the forces and phonopy 4.13 for the interpolation, with our own scripts for the force constants and sums", "known_error": "In our tests of r²SCAN on magnetic insulators, mostly with a U, the highest optical frequency at Γ, without any longitudinal shift, was typically 1% from the measured one and at worst 35% (17 crystals), and the entropy, which lacks the spins' part, up to 22% too low (4)."}, "notes": ["The force constants are from frozen waves at 5 distinct wavevectors, on a superlattice that is at least 11 Å across.", "The LO–TO splitting is from Born charges and ε∞ found by perturbation theory with PBEsol+U, on the crystal as relaxed in PBEsol+U, with a U of 2.8 eV on Cr and 3.9 eV on Mn, so the longitudinal modes and the highest frequency are less sure than the rest.", "The optical frequencies at Γ are without the shift of the longitudinal modes.", "The sums over the modes are given whether or not the crystal survives to each temperature, and leave out anharmonicity, thermal expansion and the spins' part.", "The forces are those of its calculated ferrimagnetic order at 0 K.", "An instability between the calculated wavevectors could be missed, as could a weak one to a uniform strain.", "The Debye temperature is that of a Debye spectrum with the same mean frequency, and can lie far from the usual one, which rests on the sound waves.", "The dispersion's lines are in the reciprocal axes of the conventional cell, and run from Γ up to the wave that doubles the primitive cell. A point with * is interpolated, which is least sure for the lowest branches, and can make a real mode imaginary. At ζ = 0 the longitudinal modes have their shift for that direction.", "Wavevectors q are in the reciprocal axes of the conventional cell.", "The remaining notes are on the crystal's structure and ground state.", "A non-collinear magnetic order, of which none was calculated, may be lower.", "In our tests on oxides, the gap in r²SCAN with a U missed measured ones by 0.5 eV on average, and was about as often too wide as too narrow.", "r²SCAN+U can choose the wrong magnetic order, or give one to a crystal that really has none."], "caution": "The crystal's structure or ground state is in some doubt; see the notes after the results.", "structure": {"cell": {"a": 5.796, "b": 5.972, "c": 8.33}, "sites": [["Mn", "4e", 0, 0.25, 0.6295], ["Al", "4c", 0.25, 0.25, 0.25], ["Cr", "4a", 0, 0, 0], ["O", "8h", 0, 0.0374, 0.2394], ["O", "8i", 0.2263, 0.25, 0.0211]], "relaxed_in": "r²SCAN+U (U = 1.7 eV on Mn and 1 eV on Cr)", "starting_structure": "a guess, made by putting other elements into another crystal's structure, and relaxing or resizing it with learned potentials"}, "values": {"has_imaginary_modes": false, "highest_frequency_cm-1": 739, "optical_frequencies_at_gamma_cm-1": [195, 195, 198, 199, 205, 211, 214, 217, 239, 339, 342, 350, 364, 391, 423, 427, 430, 437, 438, 441, 444, 456, 483, 490, 491, 492, 510, 516, 532, 545, 576, 603, 615, 617, 620, 620, 621, 701, 727], "highest_longitudinal_frequency_at_gamma_cm-1": 735, "frequencies_at_zone_boundary_cm-1": {"q = (1/2, 0, 1/2)": [101, 105, 150, 151, 175, 192, 211, 218, 218, 265, 276, 325, 326, 339, 365, 378, 405, 407, 408, 412, 425, 427, 428, 466, 466, 482, 488, 493, 498, 510, 537, 547, 562, 585, 593, 604, 605, 606, 667, 688, 720, 729], "q = (0, 1/2, 1/2)": [105, 108, 149, 151, 189, 209, 216, 222, 230, 263, 266, 270, 316, 329, 330, 363, 388, 402, 413, 425, 427, 433, 456, 458, 463, 468, 481, 512, 519, 524, 541, 544, 550, 589, 604, 607, 610, 615, 648, 701, 718, 739], "q = (0, 0, 1)": [126, 147, 148, 151, 196, 200, 206, 217, 253, 264, 287, 289, 322, 328, 359, 366, 373, 398, 399, 412, 431, 431, 435, 460, 465, 470, 483, 483, 520, 535, 569, 578, 583, 590, 593, 600, 606, 613, 660, 666, 701, 724], "q = (1/2, 1/2, 0)": [137, 137, 149, 149, 203, 203, 206, 206, 270, 270, 278, 278, 330, 330, 344, 344, 405, 405, 422, 422, 426, 426, 447, 447, 478, 478, 487, 487, 501, 501, 575, 575, 590, 590, 601, 601, 601, 601, 664, 664, 711, 711]}, "dispersion_cm-1": {"(ζ, 0, 0)": {"ζ = 0": [0, 0, 0, 195, 195, 198, 199, 211, 213, 214, 217, 239, 339, 342, 350, 364, 391, 423, 427, 430, 437, 438, 444, 456, 461, 483, 490, 491, 510, 516, 532, 545, 576, 579, 603, 615, 617, 620, 621, 701, 719, 727], "ζ = 1/2*": [91, 134, 162, 165, 180, 192, 193, 234, 235, 237, 239, 312, 336, 358, 367, 392, 397, 405, 409, 414, 425, 431, 433, 447, 468, 479, 489, 494, 501, 506, 542, 544, 580, 580, 596, 598, 608, 622, 656, 696, 705, 726], "ζ = 1": [126, 147, 148, 151, 196, 200, 206, 217, 253, 264, 287, 289, 322, 328, 359, 366, 373, 398, 399, 412, 431, 431, 435, 460, 465, 470, 483, 483, 520, 535, 569, 578, 583, 590, 593, 600, 606, 613, 660, 666, 701, 724]}, "(0, ζ, 0)": {"ζ = 0": [0, 0, 0, 195, 195, 199, 203, 205, 211, 216, 217, 239, 339, 342, 350, 364, 391, 427, 430, 437, 438, 441, 444, 456, 462, 483, 490, 492, 510, 516, 532, 545, 546, 576, 615, 617, 620, 621, 621, 701, 727, 730], "ζ = 1/2*": [104, 129, 160, 163, 187, 206, 215, 231, 235, 243, 251, 268, 272, 347, 352, 388, 395, 404, 405, 422, 428, 431, 441, 457, 467, 471, 481, 503, 510, 536, 550, 552, 557, 569, 605, 610, 612, 619, 662, 702, 715, 718], "ζ = 1": [126, 147, 148, 151, 196, 200, 206, 217, 253, 264, 287, 289, 322, 328, 359, 366, 373, 398, 399, 412, 431, 431, 435, 460, 465, 470, 483, 483, 520, 535, 569, 578, 583, 590, 593, 600, 606, 613, 660, 666, 701, 724]}, "(0, 0, ζ)": {"ζ = 0": [0, 0, 0, 195, 195, 198, 199, 205, 214, 217, 218, 239, 339, 342, 350, 364, 391, 423, 430, 437, 438, 441, 444, 445, 456, 490, 491, 492, 510, 516, 532, 538, 557, 581, 603, 615, 620, 621, 621, 701, 727, 735], "ζ = 1/2*": [82, 94, 146, 165, 167, 190, 206, 227, 229, 233, 244, 249, 333, 349, 361, 374, 380, 414, 419, 424, 436, 437, 445, 453, 457, 470, 483, 494, 527, 528, 543, 545, 557, 581, 591, 611, 613, 622, 650, 696, 714, 728], "ζ = 1": [126, 147, 148, 151, 196, 200, 206, 217, 253, 264, 287, 289, 322, 328, 359, 366, 373, 398, 399, 412, 431, 431, 435, 460, 465, 470, 483, 483, 520, 535, 569, 578, 583, 590, 593, 600, 606, 613, 660, 666, 701, 724]}}, "density_of_states": {"bin_width_cm-1": 40, "percent_of_modes": [0, 1, 2, 6, 5, 9, 6, 2, 5, 6, 12, 10, 8, 5, 7, 8, 2, 5, 2]}, "mean_frequency_cm-1": 418, "mean_frequency_by_element_cm-1": {"Mn": 216, "Al": 410, "Cr": 326, "O": 494}, "debye_temperature_of_the_mean_frequency_K": 802, "widest_gap_cm-1": 0, "zero_point_energy_meV_per_atom": 77.8, "vibrational_free_energy_meV_per_atom": {"50 K": 78, "100 K": 77, "200 K": 72, "298 K": 60, "600 K": -9, "1000 K": -155}, "vibrational_entropy_J_per_K_mol_atoms": {"50 K": 0.4, "100 K": 2.3, "200 K": 8.2, "298 K": 14.4, "600 K": 28.7, "1000 K": 40.8}, "isochoric_heat_capacity_J_per_K_mol_atoms": {"50 K": 1.2, "100 K": 4.9, "200 K": 12.8, "298 K": 17.7, "600 K": 22.7, "1000 K": 24.1}, "isochoric_specific_heat_at_298_K_J_per_g_K": 0.625, "mean_on_site_force_constant_N_per_m": {"Mn": 188, "Al": 297, "Cr": 388, "O": 249}, "rms_displacement_along_one_axis_at_298_K_Å": {"Mn": 0.069, "Al": 0.061, "Cr": 0.057, "O": 0.067}, "rms_displacement_along_one_axis_at_0_K_Å": {"Mn": 0.041, "Al": 0.043, "Cr": 0.036, "O": 0.05}, "rms_displacement_by_axis_at_298_K_Å": {"Mn": {"a": 0.069, "b": 0.069, "c": 0.069}, "Al": {"a": 0.058, "b": 0.064, "c": 0.061}, "Cr": {"a": 0.058, "b": 0.055, "c": 0.057}, "O": {"a": 0.066, "b": 0.068, "c": 0.067}}}, "ground_state": {"method": "r²SCAN+U", "program": "dft", "energy_above_hull_meV_per_atom": 0, "magnetic_order": "ferrimagnetic", "kind_of_order_is_decided_in_this_method": false}, "notes_on_the_results": {"notes": ["The zone's boundary is listed only where a wave doubles the cell. The softest mode there has 35% of its kinetic energy on Cr, 30% on O and 26% on Mn, and moves the atoms mostly along b.", "The spectrum has no gap wider than 6 cm⁻¹.", "The remaining notes are on the crystal's structure and ground state.", "The magnetic order is undecided, since the lowest states are too close to rank with confidence.", "The gap depends on the order: in r²SCAN+U and on the same k-points, another state, with opposed spins and no net moment, has a gap that is 0.34 eV wider."]}, "run_times": {"this_property": ["r²SCAN+U single point (14 atoms, 128 k-points, spin-polarised): 20 s on 4 vCPUs (AMD EPYC).", "r²SCAN+U single point, 64 runs (spin-polarised): from 10 s (14 atoms, 128 k-points) to 40 s (28 atoms, 64 k-points) on 16 vCPUs (AMD EPYC), summing to 27 min.", "PBEsol+U single point, 2 runs (14 atoms, spin-polarised): 9 s (4×4×4 k-mesh) and 20 s (300 k-points) on 4 vCPUs (AMD EPYC).", "PBEsol+U relaxation (14 atoms, 4×4×4 k-mesh, spin-polarised, 5 steps): 13 s on 4 vCPUs (AMD EPYC).", "PBEsol+U single point with band energies (14 atoms, 300 k-points, bands at 92 k-points, spin-polarised): 13 s on 16 vCPUs (AMD EPYC).", "PBEsol+U single point with band energies, 3 runs (14 atoms, 300 k-points, spin-polarised): from 18 s (bands at 7 k-points) to 21 s (bands at 28 k-points) on 4 vCPUs (AMD EPYC), summing to 59 s.", "PBEsol+U DFPT permittivity and Born charges with their ground state (14 atoms, 5×5×5 k-mesh, further k-points of its own for the field's response, spin-polarised): 26 s on 16 vCPUs (AMD EPYC).", "phonopy, phonon spectrum and thermal properties from given force constants (14 atoms): 6 s on 4 vCPUs (AMD EPYC).", "phonopy, phonon density of states from given force constants (14 atoms): 3 s on 4 vCPUs (AMD EPYC).", "phonopy, phonon dispersion from given force constants (14 atoms): 2 s on 4 vCPUs (AMD EPYC).", "Together these used 7.5 vCPU-hours."]}}